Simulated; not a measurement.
{"film": "amorphous Ga–Zn oxide (Ga:Zn = 1:2)", "defect": "an oxygen vacancy", "method": "Plane-wave PAW DFT in VASP 6.6.1, with the potentials In_d, Ga_d_GW, Zn, O and H, at 450 eV, in a periodic amorphous cell of about 72 metal atoms, made self-consistent at the one k-point (¼, ¼, ¼). Each run begins with a rough one in PBEsol, which in a charged cell gives a BRMIX warning, as it starts from neutral atoms. Every run is a single point at a structure that r²SCAN relaxed in our DFT code, in a cell that a learned potential had quenched. A defect's structure is a minimum from a search about one site. It needn't be the lowest there, nor its charge the stable one. The cell has one defect for about 100 O, and a uniform background cancels any charge. Its O are matched to the perfect film's by the least movement, which also names any vacant site, and a distance from the defect is from the nearest of that site and its H. r²SCAN and LAK are meta-GGAs, and HSE06 is a screened hybrid. A shift is a core electron's binding energy, as XPS sees it, less its element's mean in the perfect cell. An initial-state shift has no hole, and is that of the depth of r²SCAN's 1s level, for the metals too. A shift with the hole comes from the cost in total energy of taking an electron from one atom's O 1s, In 3d, Ga 2p or Zn 2p shell and out of the cell, while the valence electrons relax, without spin, and the atoms and the other core electrons are held. That cost less the 1s level's depth is set against its mean over eight O, or two atoms of that metal, drawn at random from the perfect cell, and the difference is added to the initial-state shift. A defect's cell is aligned with the perfect one on the levels of the half of the atoms that lie furthest from the defect. The atoms described are any hydroxyl's O, the nearest metal to any H on metal and, where electrons are trapped, the nearby metal or pair of metals whose spheres gain most s electrons in r²SCAN. Beside an H, those must also match the metals that hold the electrons in our DFT code. If that leaves no O or no metal, the most changed one is added, which is that within 4 Å whose 1s level the defect moves most, up or down. In, Ga and Zn count as bonded to O within 2.65, 2.35 and 2.5 Å, and to H within 2.45, 2.2 and 2.25, and H to O within 1.3.", "film's_making": "The film is modelled by 7 cubic, periodic and stoichiometric cells of 156 atoms, with no surface and no hydrogen of their own. A learned potential cooled each from a melt, at 30 K/ps from 1,900 to 700 K, at no pressure. Most compositions were cooled more slowly, but those like this one then tend to crystallise. 1 more of this film's cells was dropped for beginning to crystallise. r²SCAN relaxed the cells to zero pressure, though a cube keeps a shear stress of about 1 GPa, and aged them: it put a vacancy (neutral, and +2) or a proton at each O, or a hydride beside each metal atom, relaxed, undid that and relaxed again, and kept any form that was over 0.04 eV lower with no O–O or metal–metal bond. A wider search can still find lower ones. A sputtered or ALD film isn't made so, and its structure may differ.", "known_errors": "An initial-state shift can have the wrong sign beside a defect: in our first 450 or so defects, r²SCAN's hole added 0.4 to 1.0 eV at a hydroxyl, and took 0.3 to 1.0 eV from a metal with trapped electrons, 0.2 ± 0.1 from a hydride's metal and 0.1 ± 0.2 from an O beside a vacancy. Beside a charged defect that was alone, with no free carriers, the shifts would be roughly 0.2 eV higher for each positive charge and lower for each negative one, which can be 100% of them, and that isn't added. The few drawn atoms leave the zero of the shifts with a hole unsure by about 0.04 eV, or 8% of a shift of 0.5 eV. In five defects' cells, a cutoff of 600 eV or four k-points moved r²SCAN's shifts by at most 0.01 eV, or 2% of their mean size. Between gases, such shifts were within about 5% of those of PySCF with all electrons, though each metal had only two or three gases. No larger cell was tried, and no second code has repeated a film.", "lab_check": "Against hydroxyls' measured O 1s shifts in eight crystalline hydroxides and oxyhydroxides, r²SCAN's were 14% (0.16 eV) off on average, mostly too small, which passes our bar of 25%. LAK's and HSE06's were 12% off. In amorphous InGaZnO₄, ZnGa₂O₄ and ZnAl₂O₄, seven separations of O 1s from a metal's line, less the same in that metal's own oxide, were 92% (0.23 eV) off in r²SCAN, which misses that bar, though the sources themselves scatter by 0.1 to 0.3 eV. The shifts of metal–metal bonds in GaSe and InSe had the right sign and were 33% too small, but are too few for a test. No shift at a vacancy or a hydride was checked.", "series": "XPS shifts: oxygen vacancies in amorphous Ga–Zn oxide (Ga:Zn = 1:2)", "cell": {"name": "cell 1, site 108", "atoms_with_no_defect": "Ga24 Zn48 O84", "side_Å": 12.56, "film's_density_g/cm³": 5.14}, "charge": "+2", "metals_about_the_vacant_site_in_the_perfect_film": "GaZn2", "atoms_within_4_Å_of_the_defect_or_described_below,_by_their_numbers_in_this_cell,_xyz_in_Å": "the vacant site: 0.00 0.00 0.00; Zn 62: -1.86 -0.36 -0.99; O 154: -0.54 -0.11 -2.43; Ga 5: 0.16 -2.50 0.28; Zn 57: 0.77 -0.16 2.42; Ga 22: 1.21 -0.68 -2.18; O 117: -1.47 -2.10 -0.40; O 137: 1.28 -1.73 1.52; O 136: -1.15 0.07 2.50; O 110: 2.33 0.50 -1.37; O 144: 1.17 -2.33 -1.31; O 109: -3.34 0.54 -0.54; O 113: -1.52 2.51 -1.89; O 74: -0.93 2.98 1.68; Ga 12: -0.68 1.57 -3.23; O 78: 1.37 1.71 2.98; Ga 21: -1.61 1.79 2.89; Ga 2: 3.90 0.02 -0.48", "atoms": [{"line": "O 1s of atom 137", "is": "the most changed O within 4 Å", "neighbours_(and_how_many_O_each_metal_has)": "Ga at 1.84 Å (4 O), Zn at 1.87 Å (4 O), Zn at 1.99 Å (4 O)", "from_the_defect_Å": 2.63, "in_the_perfect_film": "Ga at 1.85 Å (4 O), Zn at 1.92 Å (4 O), Zn at 1.94 Å (4 O)", "moved_from_there_Å": 0.28, "initial-state_shift_in_r²SCAN_eV": 0.25, "of_which_the_change_from_the_perfect_film_eV": 0.57, "shift_with_the_hole_eV": {"r²SCAN": 0.25, "LAK": 0.28, "HSE06": 0.26}}, {"line": "Zn 2p of atom 57", "is": "the most changed metal within 4 Å", "neighbours": "O at 1.87, 1.93, 2.04 and 2.14 Å; nearest metal Ga at 2.83 Å", "from_the_defect_Å": 2.54, "in_the_perfect_film": "O at 1.94, 1.97, 1.98 and 2.05 Å; nearest metal Ga at 3.01 Å", "moved_from_there_Å": 0.6, "initial-state_shift_in_r²SCAN_eV": 0.51, "of_which_the_change_from_the_perfect_film_eV": 0.58, "shift_with_the_hole_eV": {"r²SCAN": 0.54, "LAK": 0.54, "HSE06": 0.56}}], "other_atoms_within_4_Å": {"columns": "the atom (and its neighbours), its distance from the defect in Å, its initial-state shift in r²SCAN, and the change in that from the perfect film, in eV", "rows": ["Zn 62 (3 O) 2.13 0.29 0.42", "O 154 (Ga2Zn, was Ga3) 2.50 0.55 -0.04", "Ga 5 (4 O) 2.53 0.20 0.31", "Ga 22 (4 O) 2.59 0.63 0.46", "O 117 (GaZn2) 2.59 0.03 0.42", "O 136 (Ga2Zn) 2.75 0.07 0.13", "O 110 (Ga2Zn) 2.75 0.43 0.20", "O 144 (Ga2Zn2, was Ga2Zn) 2.92 0.71 0.42", "O 109 (Zn3) 3.43 -0.93 -0.03", "O 113 (Ga2Zn) 3.49 -0.12 -0.11", "O 74 (Ga2Zn) 3.54 0.19 -0.09", "Ga 12 (4 O) 3.65 -0.10 0.01", "O 78 (GaZn3) 3.70 0.62 0.00", "Ga 21 (4 O) 3.76 -0.06 -0.10", "Ga 2 (4 O) 3.93 -0.07 0.02"]}, "initial-state_shifts_in_r²SCAN_of_the_cell's_83_O": {"mean_change_from_the_perfect_film_of_the_10_within_4_Å_eV": 0.15, "greatest_eV": {"here": 1.23, "at_the_same_sites_in_the_perfect_film": 1.04}, "number_over_+0.8_eV": {"here": 5, "at_the_same_sites_in_the_perfect_film": 3}}, "rough_addition_to_the_shifts_beside_the_defect_if_it_were_alone,_with_no_background_or_free_carriers,_as_a_point_charge_in_the_film's_calculated_static_permittivity_eV": 0.5, "mean_seconds_for_one_hole_on_16_vCPUs,_with_the_last_two_starting_from_r²SCAN's_orbitals": {"the start in PBEsol": 233, "r²SCAN": 313, "LAK": 314, "HSE06": 2577}, "run_times": ["r²SCAN ground state, with core levels and field gradients, in VASP, 2 runs (155 to 156 atoms): 458 to 576 s each on 16 vCPUs (AMD EPYC).", "single points with a core hole in r²SCAN, then LAK, then HSE06, in VASP, 2 runs (155 atoms): 3,033 to 3,844 s each on 16 vCPUs (AMD EPYC).", "LAK ground state, with core levels and field gradients, in VASP (155 atoms): 497 s on 16 vCPUs (AMD EPYC).", "HSE06 ground state, with core levels and field gradients, in VASP (155 atoms): 3,299 s on 16 vCPUs (Intel Xeon)."]}